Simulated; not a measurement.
{"formula": "Pt4Cu3Zn", "space_group": "I4/mmm", "property": "electric field gradients and quadrupole couplings", "method": {"name": "r²SCAN", "program": "dft", "known_error": "These runs use's own PAW data, which differ from the ground state's."}, "notes": ["The gradients are for atoms at rest. Vzz is the tensor's principal value of largest size. A coupling is the size of eQVzz/h, for the isotope's tabulated quadrupole moment Q (Stone, IAEA, INDC(NDS)-0833, 2021). A site's number counts its element's sites in the structure's order.", "Spin–orbit coupling is left out, which can move the gradients at and beside Pt. In our tests it moved some heavy elements' by next to nothing, and Bi's in Bi₂Se₃ by over half.", "We haven't compared a gradient at Pt with measurement, so the known error doesn't cover it."], "caution": "Some of these results are doubtful; see the notes after them.", "values": {"sites": {"Pt": {"Vzz_1e21_V_per_m2": 7.23, "asymmetry": 0.74, "Vzz_axis": "along c"}, "Cu1": {"Vzz_1e21_V_per_m2": -1.14, "asymmetry": 0.0, "isotope": "63Cu", "quadrupole_coupling_size_MHz": 6.08, "highest_NQR_line_MHz": 3.04}, "Cu2": {"Vzz_1e21_V_per_m2": -0.45, "asymmetry": 0.0, "isotope": "63Cu", "quadrupole_coupling_size_MHz": 2.41, "highest_NQR_line_MHz": 1.21}, "Zn": {"Vzz_1e21_V_per_m2": -1.83, "asymmetry": 0.0, "isotope": "67Zn", "quadrupole_coupling_size_MHz": 5.41, "highest_NQR_line_MHz": 1.62}}}, "structure": {"cell": {"a": 3.936, "c": 14.071}, "sites": [["Pt", "8g", 0, 0.5, 0.1255], ["Cu", "2a", 0, 0, 0], ["Cu", "4e", 0, 0, 0.2499], ["Zn", "2b", 0, 0, 0.5]], "relaxed_in": "r²SCAN", "starting_structure": "a calculated one from the Alexandria database"}, "ground_state": {"method": "r²SCAN", "program": "dft", "energy_above_hull_meV_per_atom": 8, "magnetic_order": "none"}, "notes_on_the_results": {"notes": ["By Löwdin's projections in the DFT code, Pt's d orbitals hold 9.21 electrons, and dxy + dx²−y² − (dxz + dyz)/2 − dz² is −0.14, with z along the axis of Vzz. These counts move charge from anions to cations, so they compare only between sites with like neighbours, and to about 0.03 electron. A positive imbalance makes Vzz more positive, but uneven p orbitals, which aren't counted, often outweigh it.", "The gradient at Pt is what is left of large parts that cancel.", "At Cu1, Cu2 and Zn, a coarser mesh of k-points may change the gradient by up to a quarter, or by 0.04 × 10²¹ V/m² where it is small."]}, "run_times": {"this_property": ["r²SCAN single point with electric field gradients (8 atoms, 3,888 k-points): 39 s on 4 vCPUs (Intel Xeon).", "r²SCAN single point with electric field gradients on a coarser k-mesh as a check (8 atoms, 1,728 k-points): 48 s on 4 vCPUs (Intel Xeon).", "r²SCAN single point (8 atoms, 800 k-points): 25 s on 4 vCPUs (AMD EPYC).", "Together these used 7.5 vCPU-minutes."]}}